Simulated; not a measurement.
{"formula": "MnF2", "space_group": "P4_2/mnm", "property": "the elastic constants, and the bulk, shear and Young's moduli, in a hybrid", "method": {"name": "small strains in a hybrid, starting from the crystal as relaxed in r²SCAN0", "program": "dft", "run_in": "r²SCAN0", "as_run": ["The DFT code strained the relaxed crystal in r²SCAN0. Its stresses aren't corrected for its coarse k-mesh, since r²SCAN may not hold this insulator's state."], "in_general": "The crystal is strained slightly along each independent direction, in the hybrid that relaxed it and its own magnetic order. Each cell's atoms are relaxed on a coarse k-mesh, and r²SCAN's change of stress on a fine one corrects for that, except in a magnetic or correlated insulator, or where a strain nearly closes r²SCAN's gap. The moduli are Hill's means at 0 K. The DFT code relaxes the crystal and each strained cell's atoms, and gives the stresses. Our own scripts combine them and fit the constants."}, "caution": "Some of these results are doubtful; see the notes after them.", "values": {"bulk_modulus_in_GPa": 100, "shear_modulus_in_GPa": 32, "Young's_modulus_in_GPa": 86}, "structure": {"cell": {"a": 4.854, "c": 3.291}, "sites": [["Mn", "2a", 0, 0, 0], ["F", "4f", 0.3045, 0.3045, 0]], "relaxed_in": "r²SCAN0", "starting_structure": "a measured one from the Crystallography Open Database"}, "notes_on_the_results": {"notes": ["The DFT code strained the relaxed crystal in r²SCAN0. Its stresses aren't corrected for its coarse k-mesh, since r²SCAN may not hold this insulator's state.", "Elastic constants in GPa (atoms relaxed under strains of about 1%, x along a and y in the plane of a and b): C₁₁ = 113, C₁₂ = 92.0, C₁₃ = 80.6, C₃₃ = 179, C₄₄ = 30.8, C₆₆ = 77.5.", "A polycrystal, by Hill's mean: bulk modulus 100 GPa, shear modulus 31.7 GPa, Young's modulus 86.0 GPa, Poisson's ratio 0.36. The crystal is so anisotropic that the mean is only a rough guide, since Reuss's and Voigt's bounds put the shear modulus between 25.4 and 38.0 GPa."]}, "run_times": {"this_calculation": ["r²SCAN0 relaxation in a fixed cell for the elastic constants, 5 runs (6 atoms, 64 k-points, spin-polarised): from 65 s (3 steps) to 2.1 min (4 steps) on 16 vCPUs, summing to 8.8 min."]}}